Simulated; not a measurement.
{"formula": "SrNi2Sn2O7", "space_group": "I4/mmm", "property": "relaxed structure and formation energy", "method": {"name": "r²SCAN+U (U = 2.4 eV on Ni)", "program": "dft", "known_error": "On oxides and halides with a U in our tests, it missed measured formation enthalpies by 0.03 eV per atom and volumes by 1% on average. Its competing phases and elements may have used any of our builds. Put on one zero, their energies agreed within 0.13 meV per atom in nine of ten, but about one magnetic run in fifty ended in another state."}, "notes": ["A learned potential took the relaxation's first steps, and DFT finished it. No distortion of lower symmetry was looked for, except any that an order of spins or orbitals brings, so the crystal may be unstable against one.", "The values with spin–orbit coupling rest on a further run, with no atom moved and the spins started along c. All the others leave it out.", "The hull is built from a list of measured and predicted phases of these elements, in the same method. Most of those were relaxed by a learned potential and then loosely by DFT, which in a few left the potential's cell as it was.", "The energies of the metals with a U, and of O₂, F₂ and Cl₂, each have a shift that is fitted to measured formation enthalpies.", "A label such as O1 counts that element's sites, in the structure's order.", "The formation energy is relative to fcc Sr (ferromagnetic in r²SCAN, unlike the real metal; the moments lower that metal by about 8 meV per Sr atom), Ni's fitted energy, grey Sn and O₂'s fitted energy.", "Our list of phases has no other structure of this formula, so none was compared.", "Its gap is called direct or indirect in the zone of the magnetic cell, which is twice as large as the crystal's primitive cell and folds its bands.", "In our tests on oxides of divalent Mn or Ni, the gap in r²SCAN with a U was mostly too narrow, by up to 1.8 eV.", "r²SCAN+U can choose the wrong magnetic order, or give one to a crystal that really has none."], "values": {"formation_energy_eV_per_atom": -1.901, "energy_above_hull_meV_per_atom": 73, "band_gap_eV": 2.26, "gap_is_direct": true, "least_direct_gap_eV": 2.26, "density_g_per_cm3": 6.44, "volume_Å3_per_atom": 11.9, "magnetic_order": "antiferromagnetic", "kind_of_order_is_decided_in_this_method": true, "net_moment_μB_per_formula_unit": 0.0, "formation_energy_with_spin_orbit_eV_per_atom": -1.897, "band_gap_with_spin_orbit_eV": 2.26, "dimensions_of_bonding": 3, "is_polar": false, "nearest_neighbours_Å": {"Sn–O": 1.99, "Ni–O": 2.07, "Sr–O": 2.89}, "neighbours": {"Sr": "12 O (8 at 2.89 and 4 at 2.91 Å) [SrO₁₂ cuboctahedron]", "Ni": "6 O (4 at 2.07 and 2 at 2.17 Å) [NiO₆ octahedron, angles 85 to 95°]", "Sn": "6 O (1 at 1.99, 1 at 2.04 and 4 at 2.06 Å) [SnO₆ octahedron]", "O1": "2 Sn at 1.99 Å (180° apart) and 4 Sr at 2.91 Å", "O2": "1 Sn at 2.04 Å and 4 Ni at 2.07 Å", "O3": "2 Sn at 2.06 Å, 1 Ni at 2.17 Å and 2 Sr at 2.89 Å"}, "shortest_distances_of_other_pairs_Å": {"Ni–Ni": 2.91, "Ni–Sn": 3.03, "Sr–Sn": 3.53, "Sn–Sn": 3.98}, "lowest_mixture_of_other_formulas": [{"formula": "SrSnO3", "space_group": "Pnma", "share_of_atoms": 0.417, "formation_energy_eV_per_atom": -2.571, "structure_is_from": "the Materials Project"}, {"formula": "NiO", "space_group": "Fm-3m", "share_of_atoms": 0.333, "formation_energy_eV_per_atom": -1.234, "structure_is_from": "the Materials Project"}, {"formula": "SnO2", "space_group": "P4_2/mnm", "share_of_atoms": 0.25, "formation_energy_eV_per_atom": -1.968, "structure_is_from": "the Materials Project"}], "energy_above_that_mixture_meV_per_atom": 73}, "structure": {"cell": {"a": 4.121, "c": 16.826}, "sites": [["Sr", "2a", 0, 0, 0], ["Ni", "4d", 0, 0.5, 0.25], ["Sn", "4e", 0, 0, 0.3818], ["O", "2b", 0, 0, 0.5], ["O", "4e", 0, 0, 0.2603], ["O", "8g", 0, 0.5, 0.1208]], "relaxed_in": "r²SCAN+U (U = 2.4 eV on Ni)", "before_relaxation": {"source": "a calculated one from the Alexandria database", "space_group": "I4/mmm", "cell": {"a": 4.17, "c": 17.06}, "sites": [["Sr", "2a", 0, 0, 0], ["Ni", "4d", 0, 0.5, 0.25], ["Sn", "4e", 0, 0, 0.3822], ["O", "2b", 0, 0, 0.5], ["O", "4e", 0, 0, 0.2612], ["O", "8g", 0, 0.5, 0.1207]]}}, "notes_on_the_results": {"notes": ["Through its 12 O, Sr shares faces with 4 Sr and 8 Sn, and corners with 4 Sr and 8 Ni. Through its 6 O, Ni shares edges with 4 Ni and 4 Sn, and corners with 4 Sr and 4 Ni (Ni–O–Ni 170°). Through its 6 O, Sn shares faces with 4 Sr, edges with 4 Ni, and corners with 5 Sn (Sn–O–Sn 178 to 180°).", "Occupations of the d shells' natural orbitals, out of 1 for each spin, with U = 2.4 eV on Ni: Ni, majority 1.00 × 4, 0.99 and minority 1.00 × 3, 0.16, 0.15."]}, "run_times": {"relaxation_and_ground_state": ["The learned potential PET-OMat, first guess at the structure, which DFT may not use (12 atoms): 12 s on 4 vCPUs (AMD EPYC).", "r²SCAN+U single point, 11 runs: from 6 s (12 atoms, 64 k-points, light settings) to 20 s (12 atoms, 243 k-points, spin-polarised) on 4 vCPUs (AMD EPYC), summing to 2.4 min.", "r²SCAN+U single point (24 atoms, 160 k-points, spin-polarised): 15 s on 16 vCPUs (AMD EPYC).", "r²SCAN+U relaxation (12 atoms, 64 k-points, spin-polarised, 5 steps): 19 s on 4 vCPUs (AMD EPYC).", "r²SCAN+U relaxation (24 atoms, 36 k-points, spin-polarised, 5 steps): 11 s on 16 vCPUs (AMD EPYC).", "r²SCAN+U single point with band energies, 2 runs (24 atoms, 160 k-points, spin-polarised): 13 s (bands at 4 k-points) and 34 s (bands at 63 k-points) on 16 vCPUs (AMD EPYC).", "r²SCAN+U single point with band energies (24 atoms, 24 k-points, bands at 9 k-points, spin-polarised): 25 s on 4 vCPUs (AMD EPYC).", "r²SCAN+U+SOC single point with band energies (24 atoms, 24 k-points, bands at 9 k-points): 1.7 min on 16 vCPUs (AMD EPYC).", "Together these used 60 vCPU-minutes."]}}